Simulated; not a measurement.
{"formula": "C15H18INO", "space_group": "P-1", "property": "spin–orbit splittings at the band edges", "method": {"name": "r²SCAN with spin–orbit coupling", "program": "dft", "known_error": "In our tests on 11 semiconductors with no atom heavier than tellurium, r²SCAN's split-off energies were typically 5% under the measured ones (in Carrier and Wei, arXiv:cond-mat/0403409), while its gaps are usually too narrow, and its spin splittings have had only one test against measurement (Sakano et al., arXiv:1205.3005)."}, "notes": ["The bands, and so the gap, were made self-consistent with spin–orbit coupling, with no atom moved.", "The crystal has an inversion, which with time reversal keeps every level twofold, so no band's spins are split.", "Coordinates of k are in the reciprocal axes of the conventional cell.", "The remaining notes are on the crystal's structure and ground state.", "In a crystal of molecules, the gap in r²SCAN+rVV10 was typically 35 to 45% narrower than by G₀W₀ in our tests."], "structure": {"cell": {"a": 8.474, "b": 8.888, "c": 9.785, "alpha": 114.07, "beta": 93.49, "gamma": 98.1}, "sites": [["C", "2i", 0.0367, 0.1484, 0.2837], ["C", "2i", 0.0447, 0.783, 0.3354], ["C", "2i", 0.0994, 0.7923, 0.7743], ["C", "2i", 0.1267, 0.6904, 0.3891], ["C", "2i", 0.1276, 0.9018, 0.2929], ["C", "2i", 0.1333, 0.2187, 0.689], ["C", "2i", 0.1412, 0.1357, 0.8006], ["C", "2i", 0.1568, 0.2596, 0.9661], ["C", "2i", 0.2436, 0.3887, 0.7411], ["C", "2i", 0.2429, 0.5029, 0.9068], ["C", "2i", 0.2929, 0.9183, 0.2947], ["C", "2i", 0.2952, 0.7149, 0.4019], ["C", "2i", 0.2853, 0.4139, 1.0045], ["C", "2i", 0.3759, 0.8288, 0.354], ["C", "2i", 0.386, 0.6098, 0.4526], ["H", "2i", 0.0408, 0.2996, 0.9878], ["H", "2i", 0.062, 0.5982, 0.4215], ["H", "2i", 0.054, 0.6676, 0.7655], ["H", "2i", 0.1485, 0.8753, 0.8911], ["H", "2i", 0.1236, 0.5354, 0.9262], ["H", "2i", 0.1665, 0.1335, 0.5813], ["H", "2i", 0.18, 0.1954, 0.0377], ["H", "2i", 0.1973, 0.7848, 0.7054], ["H", "2i", 0.2112, 0.4465, 0.6664], ["H", "2i", 0.2378, 0.0633, 0.782], ["H", "2i", 0.2944, 0.4972, 0.1242], ["H", "2i", 0.3268, 0.6208, 0.9384], ["H", "2i", 0.336, 0.5905, 0.5456], ["H", "2i", 0.3762, 0.4844, 0.3614], ["H", "2i", 0.3668, 0.3685, 0.7251], ["H", "2i", 0.403, 0.377, 0.9841], ["H", "2i", 0.5056, 0.8444, 0.3584], ["H", "2i", 0.5127, 0.666, 0.4887], ["O", "2i", 0.1583, 0.245, 0.3615], ["N", "2i", 0.0173, 0.9786, 0.2418], ["I", "2i", 0.4195, 0.0409, 0.1802]], "relaxed_in": "r²SCAN+rVV10", "starting_structure": "a measured one from the Crystallography Open Database"}, "values": {"r²SCAN_gap_without_the_coupling_eV": 3.21, "r²SCAN_gap_with_the_coupling_eV": 3.22, "valence_top_at": "zone-boundary point k = (0.5, −0.5, 0.5)", "conduction_bottom_at": "zone-boundary point k = (0.5, −0.5, 0)", "valence_spin_splitting_meV": 0, "valence_spin_splitting_coefficient_α_eV_Å": 0, "conduction_spin_splitting_meV": 0, "conduction_spin_splitting_coefficient_α_eV_Å": 0}, "ground_state": {"method": "r²SCAN+rVV10", "program": "dft", "energy_above_hull_meV_per_atom": 158, "magnetic_order": "none"}, "notes_on_the_results": {"notes": ["Without the coupling, neither edge is a threefold level that lies clear of the other bands, so no split-off energy is given.", "The remaining notes are on the crystal's structure and ground state.", "Its volume ends 6% smaller than in the measured structure from which it began. The calculation leaves out thermal and zero-point expansion."]}, "run_times": {"this_property": ["r²SCAN single point, 2 runs (72 atoms): 10 s (18 k-points) and 30 s (75 k-points) on 16 vCPUs (Intel Xeon).", "r²SCAN single point with band energies, 3 runs (72 atoms, 18 k-points): from 24 s (bands at 30 k-points) to 49 s (bands at 78 k-points) on 16 vCPUs (Intel Xeon), summing to 1.9 min.", "r²SCAN+SOC single point with band energies (72 atoms, 18 k-points, with a search for the band edges over many further k-points): 52 s on 16 vCPUs (Intel Xeon).", "Together these used 55 vCPU-minutes."]}}